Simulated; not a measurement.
{"formula": "BaAu4Bi4", "space_group": "P4_2/nmc", "property": "plasma frequency and Fermi velocity", "method": {"name": "r²SCAN+rVV10", "program": "The DFT code and BoltzTraP2 26.3.1", "known_error": "In our tests on 28 metals, its plasma frequencies missed the measured ones by 13% in the median and were mostly too high, most of all in the magnets Fe and FeSn, at 1.7 and 2.6 times the measured."}, "notes": ["BoltzTraP2 interpolated the bands from 305 irreducible k-points. The sums over the Fermi surface are at 300 K, without spin–orbit coupling. The plasma frequency is Drude's, unscreened. All electrons are taken to have one mean free path λ, which isn't calculated. Correlations that make electrons heavier are left out."], "values": {"plasma_frequency_eV": 3.31, "rms_fermi_velocity_1e5_m_per_s": 4.89, "resistivity_times_mean_free_path_1e-16_ohm_m2": 24.9, "lowest_plasma_frequency_eV": 2.71, "highest_plasma_frequency_eV": 3.57, "resistivity_times_mean_free_path_along_best_axis_1e-16_ohm_m2": 21.8, "resistivity_times_mean_free_path_along_worst_axis_1e-16_ohm_m2": 34.6}, "structure": {"origin_choice": 2, "cell": {"a": 7.224, "c": 9.604}, "sites": [["Ba", "2a", 0.75, 0.25, 0.75], ["Au", "8g", 0.25, 0.0589, 0.5973], ["Bi", "8g", 0.25, 0.0047, 0.894]], "relaxed_in": "r²SCAN+rVV10", "starting_structure": "a calculated one from the Alexandria database"}, "ground_state": {"method": "r²SCAN+rVV10", "program": "dft", "energy_above_hull_meV_per_atom": 61, "magnetic_order": "none"}, "notes_on_the_results": {"notes": ["The plasma frequency is 3.57 eV in the ab plane and 2.71 along c, with a root mean square of 3.31. On their own k-mesh, these sums have 0.49 states per eV and atom at the Fermi level.", "The resistivity times λ is 21.8 × 10⁻¹⁶ Ω m² in the ab plane and 34.6 along c, with a harmonic mean of 24.9."]}, "run_times": {"this_property": ["r²SCAN+rVV10 single point with band energies, 7 runs (18 atoms, 96 k-points): from 39 s (bands at 24 k-points) to 2.3 min (bands at 320 k-points) on 16 vCPUs (Intel Xeon), summing to 8.9 min.", "BoltzTraP2, band interpolation and Boltzmann transport, 4 runs (18 atoms): from 2 s (7 bands, 24 irreducible k-points) to 4 s (8 bands, 305 irreducible k-points) on 4 vCPUs (AMD EPYC), summing to 12 s.", "Together these used 2.4 vCPU-hours."]}}